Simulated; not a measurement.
{"formula": "CsAuSe3", "space_group": "C2/c", "property": "band gap", "method": {"name": "HSE06, without phonons or spin–orbit coupling, but for the values that name the coupling", "program": "dft", "known_error": "In our tests on 150 semiconductors to which it gave 1 to 4 eV, HSE06 missed the measured gap by 0.3 eV on average, and was up to about 1 eV too narrow in ionic ones."}, "notes": ["HSE06's band edges were sought on its k-mesh, at points where the ground state's bands lie at or near their edges, and where its own levels pointed to a narrower gap. So a place that symmetry doesn't fix is usually taken from those bands, and is only rough.", "The change that spin–orbit coupling makes to the gap is from HSE06 made self-consistent with it.", "Coordinates of k are in the reciprocal axes of the conventional cell."], "values": {"band_gap_eV": 1.74, "gap_type": "indirect", "valence_top_at": "near k = (0.4, 1, −0.37)", "conduction_bottom_at": "zone-boundary point k = (0, 1, 0)", "least_direct_gap_eV": 2.03, "least_direct_gap_at": "near k = (0.39, 1, −0.31)", "band_gap_with_spin_orbit_eV": 1.71, "least_direct_gap_with_spin_orbit_eV": 1.96}, "structure": {"cell": {"a": 6.519, "b": 13.524, "c": 7.576, "beta": 111.72}, "sites": [["Cs", "4e", 0, 0.1518, 0.25], ["Au", "4e", 0, 0.4259, 0.25], ["Se", "4e", 0, 0.8035, 0.25], ["Se", "8f", 0.2181, 0.4133, 0.0526]], "relaxed_in": "r²SCAN+rVV10", "starting_structure": "a measured one from the Crystallography Open Database"}, "ground_state": {"method": "r²SCAN+rVV10", "program": "dft", "energy_above_hull_meV_per_atom": 7, "band_gap_eV": 1.24, "band_gap_with_spin_orbit_eV": 1.21, "magnetic_order": "none"}, "run_times": {"this_property": ["HSE06 single point with band energies, 2 runs (10 atoms): 21 s (20 k-points, bands at 2 k-points) and 35 s (60 k-points, bands at 5 k-points) on 16 vCPUs (AMD EPYC).", "HSE06+SOC single point with band energies (10 atoms, 20 k-points, bands at 2 k-points): 2.6 min on 32 vCPUs (AMD EPYC).", "Together these used 98 vCPU-minutes."]}}